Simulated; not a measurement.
{"formula": "InCrF4", "space_group": "C2/c", "property": "infrared spectrum", "method": {"name": "r²SCAN+U (U = 1 eV on Cr), from the harmonic vibrations at Γ and the Born charges, with those charges from Berry phases, and with the electronic permittivity in PBEsol+U (U = 2.8 eV on Cr)", "program": "dft", "known_error": "In our tests of r²SCAN on 200 measured infrared and Raman lines of 41 crystals, half of the frequencies were within 1.6% and nine in ten within 7%, soft ones worst, but no intensity was compared with a measurement; none of those tests was on a magnet."}, "notes": ["By symmetry, the optical modes are 7Ag + 8Bg, seen in Raman spectra alone; and 9Au + 9Bu, seen in infrared spectra alone.", "Only a few kinds of bond are examined in naming a mode's motion, so it may also stretch others.", "The lines are at their harmonic, transverse frequencies. Stability away from Γ wasn't calculated. Intensities are areas, averaged over directions and for a mole of the formula as it's written. A relative one has the largest as 100, and is null where symmetry forbids the line. Brackets give the direction of the field that is absorbed. Only the main shares of the kinetic energy are given.", "The remaining notes are on the crystal's structure and ground state.", "In our tests on five chlorides and bromides, the gap in r²SCAN with a U was up to 1.5 eV too narrow. We have tested no fluoride, whose gap may be several eV too narrow.", "r²SCAN+U can choose the wrong magnetic order, or give one to a crystal that really has none."], "caution": "Some of these results are doubtful; see the notes after them.", "structure": {"cell": {"a": 13.374, "b": 5.002, "c": 5.362, "beta": 107.07}, "sites": [["In", "4e", 0, 0.2323, 0.25], ["Cr", "4c", 0.25, 0.25, 0], ["F", "8f", 0.1119, 0.3842, 0.9264], ["F", "8f", 0.2099, 0.05, 0.6774]], "relaxed_in": "r²SCAN+U (U = 1 eV on Cr)", "starting_structure": "a calculated one from the Alexandria database"}, "values": {"infrared_active_lines": 18, "strongest_line_cm-1": 509, "its_intensity_km_per_mol": 724, "total_intensity_km_per_mol": 2388, "highest_polar_longitudinal_frequency_cm-1": 616, "lines": [{"frequency_cm-1": 24, "symmetry": "Bu (⊥ b)", "relative_intensity": 8, "raman_active": false, "kinetic_energy": "In 53%, F 29%, Cr 18%"}, {"frequency_cm-1": 44, "symmetry": "Bg", "relative_intensity": null, "raman_active": true, "kinetic_energy": "In 100%"}, {"frequency_cm-1": 74, "symmetry": "Au (∥ b)", "relative_intensity": 10, "raman_active": false, "kinetic_energy": "In 52%, F 28%, Cr 20%"}, {"frequency_cm-1": 77, "symmetry": "Bg", "relative_intensity": null, "raman_active": true, "kinetic_energy": "In 98%"}, {"frequency_cm-1": 85, "symmetry": "Ag", "relative_intensity": null, "raman_active": true, "kinetic_energy": "F 57%, In 43%"}, {"frequency_cm-1": 103, "symmetry": "Bu (⊥ b)", "relative_intensity": 16, "raman_active": false, "kinetic_energy": "In 51%, F 38%"}, {"frequency_cm-1": 103, "symmetry": "Ag", "relative_intensity": null, "raman_active": true, "kinetic_energy": "In 51%, F 49%"}, {"frequency_cm-1": 136, "symmetry": "Ag", "relative_intensity": null, "raman_active": true, "kinetic_energy": "F 94%"}, {"frequency_cm-1": 150, "symmetry": "Bg", "relative_intensity": null, "raman_active": true, "kinetic_energy": "F 99%"}, {"frequency_cm-1": 172, "symmetry": "Bg", "relative_intensity": null, "raman_active": true, "kinetic_energy": "F 100%"}, {"frequency_cm-1": 173, "symmetry": "Au (∥ b)", "relative_intensity": 0, "raman_active": false, "kinetic_energy": "F 70%, Cr 30%"}, {"frequency_cm-1": 187, "symmetry": "Bu (⊥ b)", "relative_intensity": 6, "raman_active": false, "kinetic_energy": "F 93%"}, {"frequency_cm-1": 192, "symmetry": "Ag", "relative_intensity": null, "raman_active": true, "kinetic_energy": "F 100%"}, {"frequency_cm-1": 192, "symmetry": "Bu (⊥ b)", "relative_intensity": 1, "raman_active": false, "kinetic_energy": "F 88%"}, {"frequency_cm-1": 207, "symmetry": "Au (∥ b)", "relative_intensity": 0, "raman_active": false, "kinetic_energy": "F 86%"}, {"frequency_cm-1": 221, "symmetry": "Au (∥ b)", "relative_intensity": 8, "raman_active": false, "kinetic_energy": "F 81%, Cr 18%"}, {"frequency_cm-1": 252, "symmetry": "Au (∥ b)", "relative_intensity": 18, "raman_active": false, "kinetic_energy": "F 78%, Cr 22%"}, {"frequency_cm-1": 259, "symmetry": "Bg", "relative_intensity": null, "raman_active": true, "kinetic_energy": "F 100%"}, {"frequency_cm-1": 270, "symmetry": "Bu (⊥ b)", "relative_intensity": 16, "raman_active": false, "kinetic_energy": "F 71%, Cr 29%"}, {"frequency_cm-1": 284, "symmetry": "Ag", "relative_intensity": null, "raman_active": true, "kinetic_energy": "F 100%"}, {"frequency_cm-1": 289, "symmetry": "Au (∥ b)", "relative_intensity": 3, "raman_active": false, "kinetic_energy": "F 80%, Cr 20%"}, {"frequency_cm-1": 292, "symmetry": "Bu (⊥ b)", "relative_intensity": 2, "raman_active": false, "kinetic_energy": "F 71%, Cr 29%"}, {"frequency_cm-1": 302, "symmetry": "Bg", "relative_intensity": null, "raman_active": true, "kinetic_energy": "F 100%"}, {"frequency_cm-1": 426, "symmetry": "Au (∥ b)", "relative_intensity": 1, "raman_active": false, "kinetic_energy": "Cr 82%, F 18%", "motion": "stretches Cr–F"}, {"frequency_cm-1": 431, "symmetry": "Bg", "relative_intensity": null, "raman_active": true, "kinetic_energy": "F 100%", "motion": "stretches Cr–F"}, {"frequency_cm-1": 433, "symmetry": "Bu (⊥ b)", "relative_intensity": 6, "raman_active": false, "kinetic_energy": "Cr 73%, F 27%", "motion": "stretches Cr–F"}, {"frequency_cm-1": 488, "symmetry": "Ag", "relative_intensity": null, "raman_active": true, "kinetic_energy": "F 100%", "motion": "stretches Cr–F"}, {"frequency_cm-1": 501, "symmetry": "Bu (⊥ b)", "relative_intensity": 65, "raman_active": false, "kinetic_energy": "F 74%, Cr 26%", "motion": "stretches Cr–F"}, {"frequency_cm-1": 504, "symmetry": "Ag", "relative_intensity": null, "raman_active": true, "kinetic_energy": "F 100%", "motion": "stretches Cr–F"}, {"frequency_cm-1": 505, "symmetry": "Au (∥ b)", "relative_intensity": 33, "raman_active": false, "kinetic_energy": "F 75%, Cr 25%", "motion": "stretches Cr–F"}, {"frequency_cm-1": 509, "symmetry": "Bu (⊥ b)", "relative_intensity": 100, "raman_active": false, "kinetic_energy": "Cr 53%, F 47%", "motion": "stretches Cr–F"}, {"frequency_cm-1": 511, "symmetry": "Au (∥ b)", "relative_intensity": 38, "raman_active": false, "kinetic_energy": "F 52%, Cr 48%", "motion": "stretches Cr–F"}, {"frequency_cm-1": 602, "symmetry": "Bg", "relative_intensity": null, "raman_active": true, "kinetic_energy": "F 100%", "motion": "stretches Cr–F"}]}, "ground_state": {"method": "r²SCAN+U", "program": "dft", "energy_above_hull_meV_per_atom": 0, "magnetic_order": "antiferromagnetic"}, "notes_on_the_results": {"notes": ["HSE06 gave no electronic permittivity. The response to a field didn't converge with the k-points of our usual mesh, and no finer one was run. So PBEsol stood in for HSE06, with a U of 2.8 eV on Cr. In our tests PBEsol+U's value was 8 to 34% above HSE06's in seven magnets, and 81% in one with a narrow gap, so it doesn't compare well with another crystal's in HSE06.", "The Born charges, as means over directions and each element's atoms, are 2.04 for In, 3.59 for Cr and −1.41 for F. A line's dipole needn't follow from the mean Born charges, since their principal values run from −2.50 to −0.65 for F.", "The polar mode at 24 cm⁻¹ is so soft that a small error in the forces would move it far."]}, "run_times": {"this_property": ["r²SCAN+U finite-difference Γ-point phonons with their ground state, 2 runs (12 atoms, spin-polarised): 5.4 min (120 k-points) and 19 min (540 k-points) on 16 vCPUs (AMD EPYC).", "r²SCAN+U single point with Berry-phase polarisation, 19 runs (12 atoms, 448 k-points, spin-polarised): 30 to 53 s each on 16 vCPUs (AMD EPYC), summing to 15 min.", "HSE06 single point (12 atoms, 48 k-points, spin-polarised): 30 s on 16 vCPUs (AMD EPYC).", "HSE06 DFPT permittivity and Born charges with their ground state (12 atoms, 48 k-points, spin-polarised): 20 min on 32 vCPUs (AMD EPYC).", "PBEsol+U single point (12 atoms, 60 k-points, spin-polarised): 11 s on 4 vCPUs (AMD EPYC).", "PBEsol+U single point (12 atoms, 243 k-points, spin-polarised): 15 s on 16 vCPUs (AMD EPYC).", "PBEsol+U single point with band energies, 2 runs (12 atoms, 243 k-points, spin-polarised): 12 s (bands at 7 k-points) and 22 s (bands at 192 k-points) on 16 vCPUs (AMD EPYC).", "PBEsol+U DFPT permittivity and Born charges with their ground state (12 atoms, 120 k-points, further k-points of its own for the field's response, spin-polarised): 75 s on 16 vCPUs (AMD EPYC).", "Together these used 22 vCPU-hours."]}}